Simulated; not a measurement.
{"formula": "CaPt4Zn4", "space_group": "P4_2/nmc", "property": "orbital make-up of the electronic states", "method": {"name": "r²SCAN, with Löwdin's projections of the states", "program": "our DFT code", "known_error": "In our tests on 61 crystals, our DFT code and VASP agreed within 0.05 eV on a centre and 1 point on a share nine times in ten, but another choice of orbitals often changes a share by 10 to 60% of itself, and typically moves a centre by 0.1 eV, or by 0.3 for an early metal's d and 0.7 for a metal's p."}, "notes": ["Our DFT code projects the states on free atoms' orbitals, made orthogonal by Löwdin's method, and our own script averages over energy, so counts and shares are approximate.", "A shell's centre is the mean energy of the middle 80% of its filled states, over all its element's atoms, and its marks are the means around their 10% and 90% points. Its count includes its share of the bonds, so a formally empty shell has one too.", "In our tests against measurement (in arXiv:1505.05245 and arXiv:2007.11150), r²SCAN put the d states of Zn and Cd 1.6 to 3.2 eV too high.", "Energies are from the Fermi level, and states are counted down to −12 eV, or −17 for Zn 3d. A shell may have gaps between its marks, so its centre is a mean and needn't be a level. Weight in a distant band can pull a mark far out, and the centre too.", "Densities of states are of both spins, and are converged to about 5%, except beside narrow peaks and in dips. Those at the Fermi level are averaged over about 0.1 eV, so beside a steep edge they take in its tail.", "The empty d shell of Ca is projected on for the shares, and not for the counts.", "The d shell of Ca is wide enough to take in part of the neighbours' states, so its weight at the Fermi level can be too high.", "These states are calculated without spin–orbit coupling, which would split Pt 5d."], "caution": "Some of these results are doubtful; see the notes after them.", "values": {"filled_shells": {"Pt 5d": {"electrons_per_atom": 9.3, "centre_eV": -3.4, "lower_mark_eV": -5.8, "upper_mark_eV": -1.6}, "Zn 3d": {"electrons_per_atom": 10.0, "centre_eV": -7.49, "lower_mark_eV": -7.9, "upper_mark_eV": -6.6}}, "states_at_the_fermi_level_per_eV_per_atom": 0.35, "mean_states_per_eV_per_atom_in_ranges_from_the_fermi_level": {"−1.5 to 0 eV": 0.39, "−0.3 to 0 eV": 0.37, "0 to 0.3 eV": 0.38, "0 to 1.5 eV": 0.38}, "shares_at_the_fermi_level_percent": {"Pt 5d": 33, "Ca 3d": 9, "Zn 3d": 1, "the rest": 57}, "states_at_the_fermi_level_per_eV_per_atom_of_its_element": {"Ca 3d": 0.29, "Pt 5d": 0.26, "Zn 3d": 0.009}}, "structure": {"origin_choice": 2, "cell": {"a": 5.875, "c": 8.929}, "sites": [["Ca", "2a", 0.75, 0.25, 0.75], ["Pt", "8g", 0.25, 0.0228, 0.6564], ["Zn", "8g", 0.25, 0.0373, 0.9525]], "relaxed_in": "r²SCAN", "starting_structure": "a calculated one from the Alexandria database"}, "ground_state": {"method": "r²SCAN", "program": "our DFT code", "energy_above_hull_meV_per_atom": 100, "magnetic_order": "none"}, "notes_on_the_results": {"notes": ["Within 1.5 eV of the Fermi level the density of states, per eV and atom and averaged over about 0.1 eV, is highest (0.75) at −1.20 eV. Within 1.5 eV of the Fermi level it is lowest (0.17) at −0.75 eV.", "The rest of the states lies in shells that aren't named, such as most elements' outer s, or in no orbital, as between the atoms. At the Fermi level it is so large that the named shells are a poor description. Most metals' empty p shells aren't projected on, so their neighbours' counts and shares take in part of that weight."]}, "run_times": {"this_property": ["Our DFT code, r²SCAN single point with density of states, 2 runs (18 atoms, 144 k-points, 968-point k-mesh for the density of states): 40 to 44 s each on 16 vCPUs (Intel Xeon).", "Of these, the runs added for the analysis of the shells (methods run: r²SCAN) used 12 vCPU-minutes.", "Of these, the runs added for the analysis of the Fermi level (methods run: r²SCAN) used 11 vCPU-minutes.", "A calculation may also rest on runs that weren't added for it."]}}